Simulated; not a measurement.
{"formula": "KPb2(CO3)2F", "space_group": "P6_3/mmc", "property": "infrared spectrum", "method": {"name": "r²SCAN+rVV10, from the harmonic vibrations at Γ and the Born charges, with the response to a field in r²SCAN", "program": "dft", "known_error": "In our tests of r²SCAN on 200 measured infrared and Raman lines of 41 crystals, half of the frequencies were within 1.6% and nine in ten within 7%, soft ones worst, but no intensity was compared with a measurement."}, "notes": ["Only a few kinds of bond are examined in naming a mode's motion, so it may also stretch others.", "The lines are at their harmonic, transverse frequencies. Stability away from Γ wasn't calculated. Intensities are areas, averaged over directions and for a mole of the formula as it's written. A relative one has the largest as 100, and is null where symmetry forbids the line. Brackets give the direction of the field that is absorbed. Only the main shares of the kinetic energy are given.", "The values leave out spin–orbit coupling.", "The remaining notes are on the crystal's structure and ground state.", "The gap in r²SCAN+rVV10 is typically 20 to 30% too narrow, by our tests.", "With spin–orbit coupling a gap in r²SCAN+rVV10 is usually too narrow, so it needn't be nearer the real one than the gap without."], "structure": {"cell": {"a": 5.272, "c": 13.755}, "sites": [["K", "2c", "1/3", "2/3", 0.25], ["Pb", "4f", "1/3", "2/3", 0.5803], ["C", "4e", 0, 0, 0.1057], ["O", "12k", 0.141, 0.282, 0.1052], ["F", "2d", "1/3", "2/3", 0.75]], "relaxed_in": "r²SCAN+rVV10", "starting_structure": "a measured one from the Crystallography Open Database"}, "values": {"infrared_active_lines": 11, "strongest_line_cm-1": 1442, "its_intensity_km_per_mol": 5057, "total_intensity_km_per_mol": 7864, "highest_polar_longitudinal_frequency_cm-1": 1511, "lines": [{"frequency_cm-1": 40, "symmetry": "E2g", "relative_intensity": null, "raman_active": true, "kinetic_energy": "Pb 67%, O 18%"}, {"frequency_cm-1": 40, "symmetry": "E2u", "relative_intensity": null, "raman_active": false, "kinetic_energy": "Pb 91%"}, {"frequency_cm-1": 55, "symmetry": "E1g", "relative_intensity": null, "raman_active": true, "kinetic_energy": "Pb 82%, O 15%"}, {"frequency_cm-1": 58, "symmetry": "B1g", "relative_intensity": null, "raman_active": false, "kinetic_energy": "Pb 91%"}, {"frequency_cm-1": 73, "symmetry": "E1u (⊥ c)", "relative_intensity": 22, "raman_active": false, "kinetic_energy": "O 53%, Pb 26%", "motion": "shifts CO₃ groups"}, {"frequency_cm-1": 78, "symmetry": "E2u", "relative_intensity": null, "raman_active": false, "kinetic_energy": "O 76%, C 15%", "motion": "shifts CO₃ groups"}, {"frequency_cm-1": 90, "symmetry": "B2u", "relative_intensity": null, "raman_active": false, "kinetic_energy": "Pb 80%, O 16%"}, {"frequency_cm-1": 95, "symmetry": "E2g", "relative_intensity": null, "raman_active": true, "kinetic_energy": "O 38%, Pb 29%, K 24%"}, {"frequency_cm-1": 99, "symmetry": "A1g", "relative_intensity": null, "raman_active": true, "kinetic_energy": "Pb 94%"}, {"frequency_cm-1": 100, "symmetry": "E1g", "relative_intensity": null, "raman_active": true, "kinetic_energy": "O 69%, Pb 18%", "motion": "shifts CO₃ groups"}, {"frequency_cm-1": 115, "symmetry": "A2u (∥ c)", "relative_intensity": 3, "raman_active": false, "kinetic_energy": "O 47%, Pb 28%", "motion": "shifts CO₃ groups"}, {"frequency_cm-1": 116, "symmetry": "E2g", "relative_intensity": null, "raman_active": true, "kinetic_energy": "O 47%, K 43%"}, {"frequency_cm-1": 126, "symmetry": "E1u (⊥ c)", "relative_intensity": 8, "raman_active": false, "kinetic_energy": "K 58%, F 26%"}, {"frequency_cm-1": 134, "symmetry": "E2g", "relative_intensity": null, "raman_active": true, "kinetic_energy": "F 88%"}, {"frequency_cm-1": 135, "symmetry": "E1u (⊥ c)", "relative_intensity": 0, "raman_active": false, "kinetic_energy": "F 69%"}, {"frequency_cm-1": 150, "symmetry": "B1g", "relative_intensity": null, "raman_active": false, "kinetic_energy": "K 43%, O 42%"}, {"frequency_cm-1": 151, "symmetry": "B2g", "relative_intensity": null, "raman_active": false, "kinetic_energy": "O 100%", "motion": "turns CO₃ groups"}, {"frequency_cm-1": 151, "symmetry": "A2g", "relative_intensity": null, "raman_active": false, "kinetic_energy": "O 100%", "motion": "turns CO₃ groups"}, {"frequency_cm-1": 168, "symmetry": "A1u", "relative_intensity": null, "raman_active": false, "kinetic_energy": "O 100%", "motion": "turns CO₃ groups"}, {"frequency_cm-1": 168, "symmetry": "B1u", "relative_intensity": null, "raman_active": false, "kinetic_energy": "O 100%", "motion": "turns CO₃ groups"}, {"frequency_cm-1": 178, "symmetry": "E1g", "relative_intensity": null, "raman_active": true, "kinetic_energy": "O 97%", "motion": "turns CO₃ groups"}, {"frequency_cm-1": 196, "symmetry": "B2u", "relative_intensity": null, "raman_active": false, "kinetic_energy": "O 61%, Pb 20%, C 18%", "motion": "shifts CO₃ groups"}, {"frequency_cm-1": 203, "symmetry": "E2g", "relative_intensity": null, "raman_active": true, "kinetic_energy": "O 69%, K 26%", "motion": "turns CO₃ groups"}, {"frequency_cm-1": 212, "symmetry": "A1g", "relative_intensity": null, "raman_active": true, "kinetic_energy": "O 74%, C 20%", "motion": "shifts CO₃ groups"}, {"frequency_cm-1": 214, "symmetry": "E2u", "relative_intensity": null, "raman_active": false, "kinetic_energy": "O 99%", "motion": "turns CO₃ groups"}, {"frequency_cm-1": 216, "symmetry": "A2u (∥ c)", "relative_intensity": 3, "raman_active": false, "kinetic_energy": "K 82%"}, {"frequency_cm-1": 229, "symmetry": "E1u (⊥ c)", "relative_intensity": 2, "raman_active": false, "kinetic_energy": "O 85%", "motion": "turns CO₃ groups"}, {"frequency_cm-1": 231, "symmetry": "B1g", "relative_intensity": null, "raman_active": false, "kinetic_energy": "K 50%, O 30%"}, {"frequency_cm-1": 315, "symmetry": "A2u (∥ c)", "relative_intensity": 9, "raman_active": false, "kinetic_energy": "F 96%", "motion": "stretches Pb–F"}, {"frequency_cm-1": 397, "symmetry": "B1g", "relative_intensity": null, "raman_active": false, "kinetic_energy": "F 86%", "motion": "stretches Pb–F"}, {"frequency_cm-1": 682, "symmetry": "E1g", "relative_intensity": null, "raman_active": true, "kinetic_energy": "O 92%", "motion": "bends CO₃ groups"}, {"frequency_cm-1": 683, "symmetry": "E2g", "relative_intensity": null, "raman_active": true, "kinetic_energy": "O 92%", "motion": "bends CO₃ groups"}, {"frequency_cm-1": 687, "symmetry": "E2u", "relative_intensity": null, "raman_active": false, "kinetic_energy": "O 92%", "motion": "bends CO₃ groups"}, {"frequency_cm-1": 687, "symmetry": "E1u (⊥ c)", "relative_intensity": 7, "raman_active": false, "kinetic_energy": "O 92%", "motion": "bends CO₃ groups"}, {"frequency_cm-1": 833, "symmetry": "A2u (∥ c)", "relative_intensity": 1, "raman_active": false, "kinetic_energy": "C 79%, O 21%", "motion": "bends CO₃ groups"}, {"frequency_cm-1": 841, "symmetry": "B2u", "relative_intensity": null, "raman_active": false, "kinetic_energy": "C 78%, O 22%", "motion": "bends CO₃ groups"}, {"frequency_cm-1": 860, "symmetry": "B1g", "relative_intensity": null, "raman_active": false, "kinetic_energy": "C 79%, O 21%", "motion": "bends CO₃ groups"}, {"frequency_cm-1": 863, "symmetry": "A1g", "relative_intensity": null, "raman_active": true, "kinetic_energy": "C 79%, O 21%", "motion": "bends CO₃ groups"}, {"frequency_cm-1": 1078, "symmetry": "A2u (∥ c)", "relative_intensity": 0, "raman_active": false, "kinetic_energy": "O 100%", "motion": "stretches C–O symmetrically"}, {"frequency_cm-1": 1078, "symmetry": "B2u", "relative_intensity": null, "raman_active": false, "kinetic_energy": "O 100%", "motion": "stretches C–O symmetrically"}, {"frequency_cm-1": 1078, "symmetry": "B1g", "relative_intensity": null, "raman_active": false, "kinetic_energy": "O 100%", "motion": "stretches C–O symmetrically"}, {"frequency_cm-1": 1079, "symmetry": "A1g", "relative_intensity": null, "raman_active": true, "kinetic_energy": "O 100%", "motion": "stretches C–O symmetrically"}, {"frequency_cm-1": 1415, "symmetry": "E1g", "relative_intensity": null, "raman_active": true, "kinetic_energy": "C 73%, O 27%", "motion": "stretches C–O antisymmetrically"}, {"frequency_cm-1": 1419, "symmetry": "E2g", "relative_intensity": null, "raman_active": true, "kinetic_energy": "C 73%, O 27%", "motion": "stretches C–O antisymmetrically"}, {"frequency_cm-1": 1438, "symmetry": "E2u", "relative_intensity": null, "raman_active": false, "kinetic_energy": "C 74%, O 26%", "motion": "stretches C–O antisymmetrically"}, {"frequency_cm-1": 1442, "symmetry": "E1u (⊥ c)", "relative_intensity": 100, "raman_active": false, "kinetic_energy": "C 74%, O 26%", "motion": "stretches C–O antisymmetrically"}]}, "ground_state": {"method": "r²SCAN+rVV10", "program": "dft", "energy_above_hull_meV_per_atom": 0, "magnetic_order": "none"}, "notes_on_the_results": {"notes": ["By symmetry, the optical modes are 4A1g + 5E1g + 7E2g, seen in Raman spectra alone; 5A2u + 6E1u, seen in infrared spectra alone; and A1u + A2g + 6B1g + B1u + B2g + 4B2u + 5E2u, seen in neither.", "The Born charges, as means over directions and each element's atoms, are 1.30 for K, 3.51 for Pb, 1.97 for C, −1.79 for O and −1.53 for F. A line's dipole needn't follow from the mean Born charges, since their principal values run from 0.16 to 2.87 for C, from −2.43 to −0.71 for O and from −3.09 to −0.75 for F."]}, "run_times": {"this_property": ["r²SCAN+rVV10 finite-difference Γ-point phonons with their ground state (24 atoms, 50 k-points): 67 s on 16 vCPUs (AMD EPYC).", "r²SCAN DFPT permittivity and Born charges with their ground state (24 atoms, 50 k-points, further k-points of its own for the field's response): 15 s on 16 vCPUs (AMD EPYC).", "Together these used 22 vCPU-minutes."]}}